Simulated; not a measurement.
{"series": "The residual resistivity of aluminides with Cl on sites of Al, about 6 for each 100 of all the crystal's sites", "what_changes": "the host", "about": "These values are gathered from the members' own records, and the series may have further members that aren't given here. A pair of members is compared in the methods that have both. The methods disagree on it if two put it in opposite orders, each by more than any stated margin, and it's otherwise too close to tell if one is within that margin. Signs are counted likewise. A percentage is null where the mean size is within the margin. Agreement between methods doesn't show that they're right.", "quantities": [{"quantity": "the residual resistivity, in µΩ·cm", "methods_and_checks": ["The Kubo–Greenwood formula on plane-wave DFT in VASP, with our own extrapolation from an added scattering rate η to none, in three random supercells of about 200 sites, with their atoms at rest after relaxations by a learned potential and then PBEsol. The cells' scatter leaves a value unsure by several per cent or more, in all the methods alike, so close members' order is unsure. We didn't calculate whether a crystal would hold so much disorder. We compared about 680 of our results with about 3 defects for each 100 sites, in PBEsol, with the dilute limit by another method and program, which they needn't match exactly. In hosts with ample carriers, about 530 defects with no spin gave a median of 0.99 times that limit, with four fifths between 0.78 and 1.22 times, and all between 0.3 and 2.5. Another 70 weak scatterers, whose limit is under 5 µΩ·cm, gave 0.8 to 2.3 times, and 34 that were run with spin 0.2 to 1.9. In semimetals and other hosts with few carriers, 46 gave 0.1 to 3.3 times. That leaves out the cases that we call unresolved and ten whose guests lay in another place, and no larger amount was compared. The functionals share these errors, so their spread is no bound on them. This method narrowly passed its lab check on crystals. r²SCAN (or PBEsol, for three with moments) was off by a factor of 1.32 on average, where our limit for passing is 1.35, against the measured residual resistivities of 21 crystals with 2 to 26% of vacancies or solutes. It gave 0.6 to 1.3 times the measured value, but 3.5 times for one nitride whose perfect crystal is unstable. It put in the right order all ten pairs that differ only in amount, and whose measured values differ by over 20%. None had interstitials or exchanged atoms, and none was of NiAl, TiN, Ru, Mo, Rh or Ir."], "members": [{"member": "Al3Sc (L12), with 5.8 for each 100 of all its sites, which is 8% of its Al sites", "note": "In the relaxation up to 6 of a cell's atoms on sites moved by over 0.6 Å, so many of its defects may have changed their form, and the name says only how they began.", "r²SCAN": 103.0, "PBEsol": 98.9, "LDA": 98.9}, {"member": "Al3Ti (D022), with 6.2 for each 100 of all its sites, which is 8% of its Al sites", "r²SCAN": 166.0, "PBEsol": 164.0, "LDA": 164.0}, {"member": "CuAl2 (θ phase), with 6.2 for each 100 of all its sites, which is 9% of its Al sites", "note": "In the relaxation up to 12% of a cell's atoms on sites moved by over 0.6 Å, so the lattice has partly rebuilt itself, and the name says only how it began.", "r²SCAN": 67.1, "PBEsol": 61.7, "LDA": 60.7}, {"member": "Ru2Al3 (Os2Al3 type), with 6.0 for each 100 of all its sites, which is 10% of its Al sites", "r²SCAN": 264.0, "PBEsol": 248.0, "LDA": 247.0}, {"member": "TiAl (L10), with 5.9 for each 100 of all its sites, which is 12% of its Al sites", "note": "These cells have no spin, though r²SCAN gives their host or guest moments in some of our other runs. So r²SCAN's value may not be for its own lowest state. In the relaxation up to 13 of a cell's atoms on sites moved by over 0.6 Å, so many of its defects may have changed their form, and the name says only how they began.", "r²SCAN": 72.8, "PBEsol": 70.3, "LDA": 70.0}], "agreement": {"margin": 2.0, "all methods": {"on_each_member's_sign": {"agree": 5, "disagree": 0}, "on_each_pair's_order": {"agree": 10, "disagree": 0}}, "PBEsol against r²SCAN": {"on_each_member's_sign": {"agree": 5, "disagree": 0}, "on_each_pair's_order": {"agree": 10, "disagree": 0}, "mean_difference": -6.0, "mean_absolute_difference_as_percent_of_the_mean_size": 4.5, "mean_absolute_difference_in_changes_between_members_as_percent_of_their_mean_size": 6.3}, "LDA against r²SCAN": {"on_each_member's_sign": {"agree": 5, "disagree": 0}, "on_each_pair's_order": {"agree": 10, "disagree": 0}, "mean_difference": -6.46, "mean_absolute_difference_as_percent_of_the_mean_size": 4.8, "mean_absolute_difference_in_changes_between_members_as_percent_of_their_mean_size": 6.9}}}]}